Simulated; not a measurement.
{"material": "amorphous In₁₇Sb₁₃Se₇₀", "family": "selector and phase-change alloys", "design": {"base": "Se", "second": "Sb", "second_percent": 13, "third": "In", "third_percent": 17, "fourth": null, "fourth_percent": 0}, "nominal_atomic_percent": {"In": 17.0, "Sb": 13.0, "Se": 70.0}, "method": "One cell of this glass. A learned potential (a NEP) made a melt of about 100 atoms at 1400 K. The DFT code then cooled it on r²SCAN+rVV10's own forces, from 1200 to 300 K at 14 K/ps under 0.3 GPa, at Γ, with large-core PAW datasets, a cutoff of 300 eV, a smearing of 0.15 eV, steps of 10 fs and a loose convergence of the electrons. It then relaxed the atoms and the volume at 0 K, with its usual datasets. One cell's values scatter about the glass's. The load was chosen to bring six trial glasses near their measured densities when a learned potential cooled them. So fast a quench leaves more disorder than a real glass has, and the composition may really crystallise or unmix. The DFT code calculated the cells in r²SCAN+rVV10 at Γ, without spin. A cell counts as relaxed if no force is over 0.15 eV/Å. A learned potential proposes how the ions follow a strain or a field, and directions in which it slides are pinned. That can leave one cell's modulus a fifth too high. The moduli are Voigt's averages, an upper bound. Neighbours are counted within 0.4 Å of the sum of their covalent radii but not across four-membered rings, and their means are over the atoms. The mean bond length averages each kind of bond's median. The formation energy is from the elements' crystals, in the same build and at the same cutoff but on their own k-meshes, with no correction. The electrons' responses are plain r²SCAN's. ε∞ and the Born charges are by perturbation theory, on a shifted 2×2×2 mesh. The spectrum is the DFT code's, of independent electrons on a 2×2×2 mesh, with the empty bands raised by HSE06's shift. Tauc's line is fitted where α is 100,000 to 400,000 per cm. The index is at 1550 nm, from that spectrum alone. The index leaves out the defects' absorption, below the Tauc gap or under 0.25 eV in r²SCAN. From that cut up to the foot of the range of Tauc's fit, or to 0.2 eV above the cut if that is higher, ε₂ is capped by a curve of Tauc's form, (1 − cut/E)², which is scaled to meet the spectrum there, so that ε₂ falls to zero with no step. That shape is a choice. The cut, and the share of ε₂ that the cap keeps, are the whole glass's. A nearly gapless cell's index can be a fifth from the others'. In plain r²SCAN this cell's gap is 1.16 eV at Γ, but 1.06 eV on the spectrum's mesh, so a gap at Γ overstates its band gap.", "check_against_measurements": "None of these values has been checked against measurements.", "atoms_in_the_cell": {"In": 17, "Sb": 13, "Se": 70}, "density_g_per_cm3": 5.125, "youngs_modulus_gpa": null, "mean_coordination": 2.72, "mean_bond_length_angstrom": 2.595, "formation_energy_ev_per_atom": -0.282, "static_dielectric_constant": 18.354, "refractive_index": 2.922, "tauc_gap_ev": 1.457, "bulk_modulus_gpa": null, "shear_modulus_gpa": null, "electronic_dielectric_constant": 8.937, "hse06_gap_between_levels_at_gamma_ev": 1.632, "failures": [], "structure_relaxed_by_dft": {"cubic_cell_side_angstrom": 14.32, "positions_angstrom": {"In": [[6.729, 3.284, 3.458], [6.737, 11.503, 10.626], [10.13, 0.145, 5.559], [1.732, 3.198, 13.464], [8.821, 3.729, 6.803], [7.632, 0.659, 12.693], [0.429, 7.608, 3.581], [5.9, 0.08, 1.486], [12.814, 5.458, 0.488], [13.766, 13.731, 10.158], [9.497, 12.928, 1.819], [11.322, 11.03, 4.884], [9.56, 5.897, 3.654], [3.223, 10.136, 3.114], [1.0, 10.322, 6.74], [3.99, 5.977, 2.826], [7.565, 5.63, 0.359]], "Sb": [[4.937, 0.195, 9.639], [6.302, 8.517, 4.418], [13.258, 3.877, 4.71], [5.043, 3.402, 11.825], [12.212, 10.042, 9.675], [1.918, 7.778, 14.27], [8.452, 9.191, 1.071], [8.963, 4.145, 10.899], [12.648, 2.04, 13.351], [3.31, 7.284, 7.727], [11.115, 6.837, 8.493], [3.964, 0.731, 4.694], [2.22, 2.845, 7.47]], "Se": [[4.303, 3.456, 2.731], [3.225, 6.452, 10.203], [2.748, 13.136, 9.409], [9.034, 12.392, 4.329], [14.302, 3.11, 11.332], [12.28, 6.353, 2.825], [6.419, 2.188, 0.078], [1.064, 9.628, 1.683], [6.417, 12.835, 8.387], [0.381, 5.831, 5.844], [13.488, 2.379, 6.935], [10.488, 10.013, 7.215], [13.993, 7.099, 13.194], [13.799, 12.687, 12.579], [1.997, 11.911, 4.77], [4.668, 2.022, 6.862], [13.461, 10.41, 12.345], [12.583, 14.077, 3.322], [8.339, 5.418, 8.741], [8.981, 8.542, 3.666], [3.595, 13.214, 1.778], [11.986, 4.444, 9.058], [9.618, 7.229, 14.286], [1.561, 5.905, 1.831], [6.848, 5.345, 12.15], [5.484, 8.738, 12.887], [5.746, 10.637, 3.003], [13.576, 7.974, 8.962], [13.686, 11.795, 8.333], [0.935, 0.887, 6.323], [12.192, 10.221, 2.586], [7.366, 12.589, 0.403], [8.817, 3.987, 1.968], [7.497, 2.087, 10.379], [4.246, 10.479, 14.082], [13.627, 5.265, 10.597], [8.921, 10.566, 11.769], [14.149, 3.137, 0.958], [1.626, 0.833, 10.048], [5.959, 7.621, 7.723], [7.253, 5.109, 5.228], [1.861, 0.403, 1.322], [11.578, 0.535, 9.409], [11.215, 1.673, 3.656], [5.349, 9.309, 10.648], [13.499, 9.113, 5.362], [10.321, 12.909, 9.952], [6.274, 9.708, 6.7], [2.894, 11.324, 12.357], [4.399, 4.523, 9.481], [8.452, 8.464, 10.739], [10.971, 4.888, 5.697], [8.708, 1.267, 7.317], [10.641, 7.526, 10.986], [1.957, 0.637, 13.241], [11.099, 4.054, 13.442], [6.597, 0.678, 4.006], [9.35, 11.981, 7.975], [3.217, 7.883, 4.533], [10.713, 10.757, 0.831], [5.582, 13.439, 12.007], [2.871, 9.723, 8.342], [10.386, 0.822, 0.808], [12.625, 13.274, 5.597], [5.806, 7.191, 1.423], [3.527, 4.952, 13.333], [2.122, 4.345, 5.201], [3.917, 12.73, 5.912], [10.149, 0.158, 12.836], [1.424, 9.691, 11.616]]}}, "notes_on_the_results": {"why_null": "Values of youngs_modulus_gpa, bulk_modulus_gpa and shear_modulus_gpa that aren't known to be sound are left out."}, "run_times": ["melt and quench on a learned NEP in LAMMPS, and an anneal on PET-MAD-S 1.6, of which only 4 hot melts are used here, 6 runs (100 atoms): 1,182 to 1,535 s each on 4 vCPUs (AMD EPYC, Intel Xeon).", "r²SCAN+rVV10 dynamics in the DFT code, for one of a quench's four stages, 16 runs (100 atoms): 181 to 281 s each on one H100.", "r²SCAN+rVV10 relaxation, 4 runs (100 atoms): 247 to 371 s each on 8 vCPUs (Intel Xeon).", "r²SCAN optical spectrum and HSE06 levels in the DFT code, 4 runs (100 atoms): 129 to 170 s each on 16 vCPUs (AMD EPYC, Intel Xeon).", "r²SCAN+rVV10 elastic constants in the DFT code, with the ions' moves proposed by the learned potential PET-MAD-S 1.6, 4 runs (100 atoms): 172 to 370 s each on 16 vCPUs (AMD EPYC, Intel Xeon).", "r²SCAN response to a field in the DFT code, 4 runs (100 atoms): 21 to 28 s each on one H100.", "r²SCAN+rVV10 force constants in the DFT code, along moves proposed by the learned potential PET-MAD-S 1.6, 4 runs (100 atoms): 152 to 179 s each on 16 vCPUs (AMD EPYC, Intel Xeon)."]}